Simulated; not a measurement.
{"formula": "Ca2YZn3", "space_group": "P4/mmm", "property": "electric field gradients and quadrupole couplings", "method": {"name": "r²SCAN", "program": "dft", "known_error": "In our tests on 74 crystals, 83 quadrupole couplings of various elements lay typically 10% from the measured ones, and within 25% four times in five, though small ones can be far off."}, "caution": "Some of these results are doubtful; see the notes after them.", "structure": {"cell": {"a": 3.619, "c": 10.869}, "sites": [["Ca", "2g", 0, 0, 0.3304], ["Y", "1a", 0, 0, 0], ["Zn", "1d", 0.5, 0.5, 0.5], ["Zn", "2h", 0.5, 0.5, 0.1552]], "relaxed_in": "r²SCAN", "starting_structure": "a calculated one from the Alexandria database"}, "values": {"sites": null}, "ground_state": {"method": "r²SCAN", "program": "dft", "energy_above_hull_meV_per_atom": 26, "magnetic_order": "none"}, "notes_on_the_results": {"notes": ["The gradients are for atoms at rest. Vzz is the tensor's principal value of largest size, in 10²¹ V/m², and η its asymmetry. C_Q is the size of eQVzz/h, for ⁶⁷Zn, which has spin 5/2 and Q = +122 mb (Stone, IAEA, INDC(NDS)-0833, 2021). A site's number counts its element's sites in the structure's order. None is given as a value, since a gradient at Zn didn't settle.", "The gradient at Zn1 didn't settle, since its Vzz of about +0.53 changes by 0.19 on a coarser mesh of k-points.", "The gradient at Zn2 didn't settle, since its Vzz of about +0.23 changes by 0.06 on a coarser mesh of k-points.", "Vzz at other sites: Ca −0.46, Y +2.40.", "At another element's site that isn't called unsure, a coarser mesh of k-points may change the gradient by up to a quarter, or by 0.04 × 10²¹ V/m² where it is small."]}, "run_times": {"this_property": ["r²SCAN single point with electric field gradients (6 atoms, 2,890 k-points): 10 s on 16 vCPUs (AMD EPYC).", "r²SCAN single point with electric field gradients (6 atoms, 1,296 k-points): 15 s on 4 vCPUs (AMD EPYC).", "Together these used 3.7 vCPU-minutes."]}}